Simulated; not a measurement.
{"formula": "Ag2ZnIn2S5", "space_group": "Cm", "property": "surface energy and band edges", "of": {"face": "(0 0 1)", "terminations": ["half a plane of Ag, with S at 0.39 Å and Zn at 1.16 Å beneath it as cut", "half a plane of Ag, with S at 0.78 Å and Ag at 1.16 Å beneath it as cut"]}, "method": {"name": "r²SCAN on a slab", "program": "dft"}, "notes": ["The cut leaves half of one plane on each side, and a face that ends in a whole plane can have very different values.", "The cut breaks 9.6 Ag–S (2.52 to 2.56 Å) and 2.4 Zn–S (2.41 Å) bonds per nm², for the two new faces together.", "The slab's two sides differ, so its energy and stress are their means, and any pair of numbers is in the order of the terminations.", "The slab is bare and stoichiometric. A learned potential (PET-OMat) chose its cut.", "The remaining notes are on the crystal's structure and ground state.", "r²SCAN puts Cu's and Ag's filled d levels too high, so such a compound's gap is typically 0.6 to 1.1 eV too narrow, and can close."], "caution": "Some of these results are doubtful; see the notes after them.", "values": {"mean_surface_energy_J_per_m2": null, "ionisation_energy_eV": null, "electron_affinity_eV": null}, "structure": {"cell": {"a": 20.972, "b": 3.984, "c": 5.849, "beta": 106.12}, "sites": [["Ag", "2a", 0, 0, 0], ["Ag", "2a", 0.2118, 0, 0.206], ["Zn", "2a", 0.4117, 0, 0.4127], ["In", "2a", 0.6032, 0, 0.6118], ["In", "2a", 0.8092, 0, 0.8003], ["S", "2a", 0.1066, 0, 0.8678], ["S", "2a", 0.3167, 0, 0.067], ["S", "2a", 0.5033, 0, 0.2746], ["S", "2a", 0.7061, 0, 0.4747], ["S", "2a", 0.903, 0, 0.6209]], "relaxed_in": "r²SCAN", "starting_structure": "a calculated one, made by putting other elements into a structure from the Materials Project or the Crystallography Open Database and relaxing it with the learned potential PET-OMat", "slab": {"atoms": 80, "thickness_A": 22.5, "surface_cell": {"a": 7.97, "b": 10.67, "gamma": 79.2}}}, "ground_state": {"method": "r²SCAN", "program": "dft", "energy_above_hull_meV_per_atom": 21, "magnetic_order": "none"}, "notes_on_the_results": {"notes": ["As cut, the slab has an electric field inside, from a polar cut or from charge that passes between its sides, and it wasn't relaxed. Another termination of this face needn't have one. Such a field tilts a slab's levels, and makes its energy depend on its thickness. So its figures are unreliable, and none is given as a value."], "on_the_method": {"known_error": "None applies, since it gives no value."}}, "run_times": {"this_property": ["The learned potential PET-OMat, first guess at the structure, which DFT may not use (10 atoms): 14 s on 4 vCPUs (AMD EPYC).", "The learned potential PET-OMat, screening and relaxations of candidate slabs, 5 runs (at most 128 atoms): from 50 s (1 face) to 3.6 min (15 faces) on 16 vCPUs, summing to 7.5 min.", "r²SCAN relaxation in a fixed cell, 2 runs (8 k-points, cell with vacuum): 71 s (60 atoms, 5 steps) and 2.6 min (90 atoms, 7 steps) on 16 vCPUs (AMD EPYC).", "r²SCAN single point, 19 runs: from 9 s (10 atoms, 153 k-points) to 4.8 min (80 atoms, 42 k-points, cell with vacuum) on 16 vCPUs (AMD EPYC), summing to 23 min.", "r²SCAN single point, 3 runs (10 atoms): from 28 s (144 k-points) to 31 s (160 k-points) on 4 vCPUs (AMD EPYC), summing to 88 s.", "r²SCAN single point with band energies (90 atoms, 10 k-points, bands at 14 k-points, cell with vacuum): 3.1 min on 16 vCPUs (AMD EPYC).", "r²SCAN single point with band energies (10 atoms, 100 k-points, bands at 1 k-point): 16 s on 4 vCPUs (AMD EPYC).", "HSE06 single point, 2 runs: 25 s (10 atoms, 100 k-points) and 3.0 min (60 atoms, 3 k-points, cell with vacuum) on 16 vCPUs (AMD EPYC).", "Together these used 11 vCPU-hours.", "These runs were for 7 cuts of its faces together."]}}